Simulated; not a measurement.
{"formula": "RaPuCl6", "space_group": "R-3", "property": "orbital make-up of the electronic states", "method": {"name": "r²SCAN+U (U = 1 eV on Pu), with Löwdin's projections of the states", "program": "dft", "known_error": "We haven't tested it with a U on an f shell, and without a U another choice of orbitals often changes a share by 10 to 60% of itself, and typically moves a centre by 0.1 eV, or by 0.3 for an early metal's d and 0.7 for a metal's p."}, "notes": ["The DFT code projects the states on free atoms' orbitals, made orthogonal by Löwdin's method, and our own script averages over energy, so counts and shares are approximate.", "A shell's centre is the mean energy of the middle 80% of its filled states, over all its element's atoms, and its marks are the means around their 10% and 90% points. Its count includes its share of the bonds, so a formally empty shell has one too.", "Energies are from the valence-band top, and states are counted down to −12 eV, or −17 for Pu 6d and Cl 3p. A shell may have gaps between its marks, so its centre is a mean and needn't be a level. Weight in a distant band can pull a mark far out, and the centre too.", "The U lowers the filled states of the shell that it acts on and raises the empty ones, so these figures depend on its size.", "In reality the 5f states of Pu are much changed by spin–orbit coupling and by correlation, which are left out, so their figures are only a rough guide.", "The shares of the highest filled and the lowest empty state are means over any states that are degenerate with them. Those within 0.3 eV can differ, since a flatter band nearby can outweigh that state.", "The rest of the states lies in shells that aren't named, such as most elements' outer s, or in no orbital, as between the atoms. Most metals' empty p shells aren't projected on, so their neighbours' counts and shares take in part of that weight.", "The empty d shell of Ra is projected on for the shares, and not for the counts.", "The d shells of Ra and Pu are wide enough to take in part of the neighbours' states, so their weight in the filled states can be too high.", "The remaining notes are on the crystal's structure and ground state.", "Nearly all the compounds of Ra from which the hull is built are copies of like elements' compounds, so a missing competing phase is likelier than usual.", "r²SCAN+U can choose the wrong magnetic order, or give one to a crystal that really has none."], "caution": "The crystal's structure or ground state is in some doubt; see the notes after the results.", "values": {"filled_shells": {"Pu 6d": {"electrons_per_atom": 2.2, "centre_eV": null, "lower_mark_eV": null, "upper_mark_eV": -1.5}, "Pu 5f": {"electrons_per_atom": 4.8, "centre_eV": -1.46, "lower_mark_eV": -2.1, "upper_mark_eV": -0.3}, "Cl 3p": {"electrons_per_atom": 5.4, "centre_eV": -1.28, "lower_mark_eV": -2.4, "upper_mark_eV": -0.4}}, "shares_within_0.3_eV_of_the_valence_band_top_percent": {"Cl 3p": 69, "Pu 5f": 29, "Ra 6d": 1, "the rest": 2}, "shares_within_0.3_eV_of_the_conduction_band_bottom_percent": {"Pu 5f": 86, "Cl 3p": 12, "the rest": 2}, "shares_of_the_highest_filled_state_percent": {"Cl 3p": 61, "Pu 5f": 38, "the rest": 2}, "shares_of_the_lowest_empty_state_percent": {"Pu 5f": 94, "Cl 3p": 4, "the rest": 1}, "other_spins_edge_below_the_valence_band_top_eV": 0.31, "other_spins_edge_above_the_conduction_band_bottom_eV": 1.06, "top_and_bottom_have_opposite_spins": false}, "structure": {"cell": {"a": 6.854, "c": 20.148}, "sites": [["Ra", "3a", 0, 0, 0], ["Pu", "3b", 0, 0, 0.5], ["Cl", "18f", 0.0487, 0.3263, 0.4225]], "relaxed_in": "r²SCAN+U (U = 1 eV on Pu)", "starting_structure": "a guess, made by putting other elements into another crystal's structure, with its cell estimated from like compounds, by learned potentials and a fit to DFT's volumes"}, "ground_state": {"method": "r²SCAN+U", "program": "dft", "energy_above_hull_meV_per_atom": 21, "magnetic_order": "ferromagnetic", "kind_of_order_is_decided_in_this_method": false}, "notes_on_the_results": {"notes": ["Part of Pu 6d lies far down, among the s bands, which pull its lower mark down to −13.6 eV, and can pull its centre too, which comes out at −4.63 eV, so neither is given as a value.", "The remaining notes are on the crystal's structure and ground state.", "The ground state's moments on plutonium are the spins alone, without the orbital moments that spin–orbit coupling brings. The real moments on plutonium, and their order, may be quite different, or they may vanish.", "The magnetic order is undecided, since the lowest states are too close to rank with confidence.", "The gap depends on the order: in r²SCAN+U and on the same k-points, another state, with opposed spins and no net moment, has a gap that is 0.10 eV wider.", "The magnetic order is in doubt, since the runs that ranked the orders may have filled the orbitals differently.", "The electrons with a U may settle in several states, and this is the lowest that a search found in this cell."]}, "run_times": {"this_property": ["r²SCAN+U single point with density of states, 2 runs (8 atoms, 5×5×5 k-mesh, 10×10×10 k-mesh for the density of states, spin-polarised): 43 to 46 s each on 16 vCPUs (Intel Xeon).", "Of these, the runs added for the analysis of the shells (methods run: r²SCAN+U) used 12 vCPU-minutes.", "Of these, the runs added for the analysis of the band edges (methods run: r²SCAN+U) used 11 vCPU-minutes.", "A calculation may also rest on runs that weren't added for it."]}}